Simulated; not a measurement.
{"formula": "Li8Ta2O9", "space_group": "P-1", "property": "point defect", "of": {"defect": "Ta on Li's site", "site": ["Li", "2i", 0.287, 0.6269, 0.0493]}, "method": {"name": "DD-RSH-CAM supercell at one k-point, with the atoms held where r²SCAN left them after a search in PBEsol, and corrected for its size", "program": "VASP 6.6.1, with our DFT code for the band gap and the permittivities, and pydefect 0.10.1 for the correction"}, "notes": ["Charges from +4 to −2 were calculated, in a supercell of 152 atoms whose images lie 8.8 Å apart. There, at one mean-value k-point, away from Γ, VASP relaxed 30 defect structures with PBEsol, and then, with r²SCAN, the best at each charge that the defect held. A relaxation stops, often at its first step in the second functional, once it is predicted to gain under 4 meV more in the first or 8 meV in the second, and that gain is counted. One that runs out of steps may have up to 50 meV left. The size correction (after Kumagai and Oba) uses a static permittivity of 15.5 to 18.0 by axis. Of three sites it is on the one that is lowest at a charge of +4, by 1.25 and 2.74 eV in PBEsol. Its other charges were started only there, and on another site its levels may differ. Of the 16 sites that Li has, only three were calculated.", "The exact exchange is cut off at 7.0 Å, the radius of a sphere of the supercell's volume, but the nearest images lie only 8.8 Å apart. A bond's or an ion's electrons spread over an Å or two, so they partly exchange with their own copies, which lowers the valence band, and can put a level in DD-RSH-CAM too high in the gap by perhaps 0.2 eV.", "The remaining notes are on the crystal's structure and ground state.", "In a wide-gap oxide of Ti, V, Nb, Ta, Mo or W, the gap in r²SCAN is typically 0 to 15% below the measured edge of absorption, by our tests."], "caution": "Some of these results are doubtful; see the notes after them.", "values": {"stable_charges": null, "transition_levels": null}, "structure": {"cell": {"a": 5.846, "b": 8.753, "c": 15.172, "alpha": 87.21, "beta": 79.21, "gamma": 70.63}, "sites": [["Li", "2i", 0.0259, 0.1259, 0.0415], ["Li", "2i", 0.0695, 0.6217, 0.4637], ["Li", "2i", 0.0909, 0.878, 0.7354], ["Li", "2i", 0.0976, 0.4095, 0.1404], ["Li", "2i", 0.1726, 0.6242, 0.237], ["Li", "2i", 0.1753, 0.8704, 0.5369], ["Li", "2i", 0.2061, 0.3729, 0.9603], ["Li", "2i", 0.242, 0.9095, 0.3479], ["Li", "2i", 0.287, 0.6269, 0.0493], ["Li", "2i", 0.2897, 0.3757, 0.764], ["Li", "2i", 0.3292, 0.1295, 0.4459], ["Li", "2i", 0.3716, 0.8388, 0.1587], ["Li", "2i", 0.4188, 0.379, 0.5219], ["Li", "2i", 0.4405, 0.877, 0.9794], ["Li", "2i", 0.4481, 0.1237, 0.2623], ["Li", "2i", 0.4727, 0.6602, 0.6468], ["Ta", "2i", 0.0077, 0.375, 0.3487], ["Ta", "2i", 0.1403, 0.1231, 0.8558], ["Ta", "2i", 0.2427, 0.129, 0.6391], ["Ta", "2i", 0.391, 0.6254, 0.8543], ["O", "2i", 0.0223, 0.355, 0.857], ["O", "2i", 0.0361, 0.1384, 0.5549], ["O", "2i", 0.0408, 0.874, 0.2524], ["O", "2i", 0.1021, 0.3766, 0.6591], ["O", "2i", 0.1005, 0.6351, 0.9401], ["O", "2i", 0.1304, 0.1434, 0.3433], ["O", "2i", 0.1459, 0.8889, 0.0632], ["O", "2i", 0.194, 0.6238, 0.7496], ["O", "2i", 0.205, 0.3852, 0.4359], ["O", "2i", 0.2641, 0.8733, 0.8414], ["O", "2i", 0.277, 0.6128, 0.5605], ["O", "2i", 0.3088, 0.3724, 0.247], ["O", "2i", 0.3413, 0.1117, 0.9426], ["O", "2i", 0.3591, 0.8968, 0.6425], ["O", "2i", 0.4217, 0.1255, 0.7501], ["O", "2i", 0.4231, 0.3627, 0.0569], ["O", "2i", 0.4753, 0.8556, 0.441], ["O", "2i", 0.4886, 0.6056, 0.1559]], "relaxed_in": "r²SCAN", "starting_structure": "a guess, made by putting other elements into another crystal's structure, and relaxing or resizing it with learned potentials"}, "ground_state": {"method": "r²SCAN", "program": "our DFT code", "energy_above_hull_meV_per_atom": 0, "magnetic_order": "none"}, "notes_on_the_results": {"notes": ["VASP then ran DD-RSH-CAM on seven of the defect's structures and on the perfect cell, with the atoms held. Those are the states that were stable in r²SCAN or might become so, with any other spin that lay lowest in PBEsol but that neither of the two could hold, and the hybrid hasn't tested any other charge. The valence-band top is the perfect cell's highest level, moved by r²SCAN's step from its k-point to the true top, and the gap of 7.4 eV is DD-RSH-CAM's by our DFT code. These values leave out spin–orbit coupling, which narrows the ground state's gap by 0.03 eV. DD-RSH-CAM's share of exact exchange falls from 100% at short range to 29% at long range, which is the inverse of the crystal's electronic permittivity, and is half way between at 0.4 Å. Where a band edge is made of d levels whose shell isn't full, DD-RSH-CAM's gap can be far too wide: by 1 to 3 eV in the monoxides from MnO to NiO (Liu et al., 2020, J. Phys.: Condens. Matter 32, 015502). In our tests it is 0.7 eV too wide in TiO₂, whose shell is empty, and in LiCoO₂, whose cobalt has no moment, it is 6.5 eV where HSE06 gives 4.2.", "Its levels in DD-RSH-CAM aren't settled, since the exact exchange reaches too far for a supercell of this shape.", "Counting from the valence-band top, the study from r²SCAN's energies, in HSE06's gap of 5.6 eV, has (+4/+3) at 3.64 eV; (+3/+2) at 3.66 eV; (+2/0) at 4.59 eV; (0/−1) at 5.28 eV; (−1/−2) at 5.36 eV. That puts (+4/+3) 1.93 eV, (+3/+2) 1.91 eV, (+2/0) 0.98 eV, (0/−1) 0.28 eV and (−1/−2) 0.20 eV below HSE06's conduction-band bottom.", "These further numbers aren't settled. By DD-RSH-CAM's own states, at +4, +3, +2, +1, 0, −1 and −2, (+4/+2) lies 2.59 eV below the conduction-band bottom, (+2/0) lies 1.50 eV below the conduction-band bottom, (0/−1) lies 0.76 eV below the conduction-band bottom and (−1/−2) lies 0.73 eV below the conduction-band bottom."], "on_the_method": {"known_error": "This sort of defect wasn't checked systematically, but donors' levels deeper than 0.1 eV were 0.4 eV from measured ones on average, and anion vacancies' 0.2 eV."}}, "run_times": {"this_property": ["Our DFT code, r²SCAN DFPT permittivity and Born charges with their ground state (76 atoms, 16 k-points, further k-points of its own for the field's response): 65 s on 16 vCPUs (AMD EPYC).", "Our DFT code, RPA@r²SCAN dielectric matrix at one q-point with its ground state (76 atoms, 2 k-points, 3,001 empty bands, 100 eV screening cutoff): 5.1 min on 16 vCPUs (AMD EPYC).", "Our DFT code, DD-RSH-CAM single point (76 atoms, 12 k-points): 5.6 min on 32 vCPUs (AMD EPYC).", "Our DFT code, DD-RSH-CAM's screened stand-in single point with band energies (76 atoms, 12 k-points, bands at 6 k-points): 12 min on 32 vCPUs (AMD EPYC).", "Our DFT code, r²SCAN single point (76 atoms, 16 k-points): 16 s on 16 vCPUs (AMD EPYC).", "Our DFT code, HSE06 single point with band energies (76 atoms, 12 k-points, bands at 6 k-points): 6.6 min on 32 vCPUs (AMD EPYC).", "Our DFT code, r²SCAN single point with band energies (76 atoms, 30 k-points, bands at 4 k-points): 20 s on 16 vCPUs (AMD EPYC).", "Our DFT code, r²SCAN DFPT Γ-point phonons, permittivity and Born charges with their ground state (76 atoms, 16 k-points, further k-points of its own for the field's response): 7.3 min on 16 vCPUs (AMD EPYC).", "pydefect, finite-size charge corrections, 36 runs: 2 to 4 s each on 4 vCPUs, summing to 2.0 min.", "Its runs, timed or not, include those on the perfect crystal, and the semilocal search for the defect's structures."]}}